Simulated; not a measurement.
{"formula": "Cu2ZnSiS4", "space_group": "Pmn2_1", "property": "point defect", "of": {"defect": "Mn on Zn's site"}, "method": {"name": "DD-RSH-CAM supercell at one k-point, with the atoms held where r²SCAN left them after a search in PBEsol, and corrected for its size", "program": "VASP 6.6.1, with our DFT code for the band gap and the permittivities, and pydefect 0.10.1 for the correction", "known_error": "Only four levels of V to Ni in semiconductors were checked, which were 0.5 eV from measured ones on average and up to 1.2."}, "notes": ["Charges from +3 to −1 were calculated, in a supercell of 64 atoms whose images lie 11.5 Å apart. There, at one mean-value k-point, away from Γ, VASP relaxed 23 defect structures with PBEsol, and then, with r²SCAN, the best at each charge that the defect held. A relaxation stops, often at its first step in the second functional, once it is predicted to gain under 4 meV more in the first or 8 meV in the second, and that gain is counted. One that runs out of steps may have up to 50 meV left. The size correction (after Kumagai and Oba) uses a static permittivity of 8.2 to 9.2 by axis.", "Where Mn has a partly filled d or f shell, its levels are less sure, since its structures and spins are r²SCAN's, and a hybrid too can misplace such a shell.", "Only the nearest neighbours are listed, so longer bonds may be left out.", "The remaining notes are on the crystal's structure and ground state.", "r²SCAN puts Cu's and Ag's filled d levels too high, so such a compound's gap is typically 0.6 to 1.1 eV too narrow, and can close."], "caution": "Some of these results are doubtful; see the notes after them.", "structure": {"cell": {"a": 7.311, "b": 6.41, "c": 6.116}, "sites": [["Cu", "4b", 0.248, 0.1717, 0], ["Zn", "2a", 0, 0.3483, 0.4908], ["Si", "2a", 0, 0.6702, 0.9897], ["S", "2a", 0, 0.3553, 0.8738], ["S", "2a", 0, 0.6804, 0.3405], ["S", "4b", 0.2371, 0.8341, 0.8712]], "relaxed_in": "r²SCAN", "starting_structure": "a measured one from the Crystallography Open Database"}, "values": {"host_band_gap_eV": 3.3, "stable_charges": [0], "transition_levels": []}, "ground_state": {"method": "r²SCAN", "program": "our DFT code", "energy_above_hull_meV_per_atom": 0, "magnetic_order": "none"}, "notes_on_the_results": {"notes": ["VASP then ran DD-RSH-CAM on three of the defect's structures and on the perfect cell, with the atoms held. Those are the states that were stable in r²SCAN or might become so, and the hybrid hasn't tested any other charge. The valence-band top is the perfect cell's highest level, moved by r²SCAN's step from its k-point to the true top, and the gap of 3.3 eV is DD-RSH-CAM's by our DFT code. DD-RSH-CAM's share of exact exchange falls from 100% at short range to 15% at long range, which is the inverse of the crystal's electronic permittivity, and is half way between at 0.4 Å. In our tests DD-RSH-CAM gives Cu₂O its measured gap, but makes those of CuCl, CuBr and CuI 0.5 to 0.8 eV too wide.", "The defect is neutral at every Fermi level, with no level found in the gap. No positive state was found to be stable in the gap. No negative state was found to be stable in the gap (though the crossing (0/−1) lies only 0.33 eV inside the conduction band).", "Counting from the valence-band top, the study from r²SCAN's energies, in HSE06's gap of 2.7 eV, has no level in the gap.", "At a charge of 0, with five unpaired electrons and 98% of the atoms' spin on one Mn, it has 4 S at 2.40 to 2.43 Å, where Zn had 4 S at 2.32 to 2.37 Å.", "In DD-RSH-CAM some of the charge is in a band at a charge of +3, so that state is left out.", "Another form of this crystal is 2 meV per atom lower, so this one may be unstable to a distortion that this supercell can't hold."]}, "run_times": {"this_property": ["Our DFT code, r²SCAN DFPT permittivity and Born charges with their ground state (16 atoms, 54 k-points, 54-point k-mesh for the density and further k-points of its own for the field's response): 36 s on 16 vCPUs (AMD EPYC).", "Our DFT code, RPA@r²SCAN dielectric matrix at one q-point with its ground state (16 atoms, 2 k-points, 1,196 empty bands, 150 eV screening cutoff): 24 s on 16 vCPUs (AMD EPYC).", "Our DFT code, DD-RSH-CAM single point (16 atoms, 36 k-points): 79 s on 16 vCPUs (AMD EPYC).", "Our DFT code, DD-RSH-CAM's screened stand-in single point with band energies (16 atoms, 36 k-points, bands at 1 k-point): 86 s on 16 vCPUs (AMD EPYC).", "Our DFT code, r²SCAN single point (16 atoms, 36 k-points): 14 s on 4 vCPUs (AMD EPYC).", "Our DFT code, HSE06 single point with band energies (16 atoms, 36 k-points, bands at 1 k-point): 91 s on 16 vCPUs (AMD EPYC).", "Our DFT code, r²SCAN single point with band energies (16 atoms, 64 k-points, bands at 4 k-points): 20 s on 4 vCPUs (AMD EPYC).", "Our DFT code, r²SCAN DFPT Γ-point phonons, permittivity and Born charges with their ground state (16 atoms, 54 k-points, 54-point k-mesh for the density and further k-points of its own for the field's response): 68 s on 16 vCPUs (AMD EPYC).", "pydefect, finite-size charge corrections, 25 runs: 2 to 3 s each on 4 vCPUs, summing to 56 s.", "Its runs, timed or not, include those on the perfect crystal, and the semilocal search for the defect's structures."]}}